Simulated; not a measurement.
{"formula": "Ti2PdAu", "space_group": "P4/mmm", "property": "orbital make-up of the electronic states", "method": {"name": "r²SCAN, with Löwdin's projections of the states", "program": "our DFT code", "known_error": "In our tests on 61 crystals, our DFT code and VASP agreed within 0.05 eV on a centre and 1 point on a share nine times in ten, but another choice of orbitals often changes a share by 10 to 60% of itself, and typically moves a centre by 0.1 eV, or by 0.3 for an early metal's d and 0.7 for a metal's p."}, "notes": ["Our DFT code projects the states on free atoms' orbitals, made orthogonal by Löwdin's method, and our own script averages over energy, so counts and shares are approximate.", "A shell's centre is the mean energy of the middle 80% of its filled states, over all its element's atoms, and its marks are the means around their 10% and 90% points. Its count includes its share of the bonds, so a formally empty shell has one too.", "Energies are from the Fermi level, and states are counted down to −12 eV, or −17 for Ti 3d. A shell may have gaps between its marks, so its centre is a mean and needn't be a level. Weight in a distant band can pull a mark far out, and the centre too.", "Densities of states are of both spins, and are converged to about 5%, except beside narrow peaks and in dips. Those at the Fermi level are averaged over about 0.1 eV, so beside a steep edge they take in its tail.", "The rest of the states lies in shells that aren't named, such as most elements' outer s, or in no orbital, as between the atoms. Most metals' empty p shells aren't projected on, so their neighbours' counts and shares take in part of that weight.", "These states are calculated without spin–orbit coupling, which would split Au 5d.", "The remaining notes are on the crystal's structure and ground state.", "r²SCAN can give a metal moments that are too large, or that the real one lacks, and can choose the wrong order."], "values": {"filled_shells": {"Ti 3d": {"electrons_per_atom": 2.9, "centre_eV": -1.71, "lower_mark_eV": -5.3, "upper_mark_eV": -0.3}, "Pd 4d": {"electrons_per_atom": 9.2, "centre_eV": -3.63, "lower_mark_eV": -5.5, "upper_mark_eV": -2.3}, "Au 5d": {"electrons_per_atom": 9.5, "centre_eV": -5.55, "lower_mark_eV": -6.2, "upper_mark_eV": -3.6}}, "states_at_the_fermi_level_per_eV_per_atom": 0.78, "mean_states_per_eV_per_atom_in_ranges_from_the_fermi_level": {"−1.5 to 0 eV": 0.83, "−0.3 to 0 eV": 0.81, "0 to 0.3 eV": 0.81, "0 to 1.5 eV": 1.02}, "shares_at_the_fermi_level_percent": {"Ti 3d": 67, "Pd 4d": 12, "Au 5d": 6, "the rest": 15}, "states_at_the_fermi_level_per_eV_per_atom_of_its_element": {"Ti 3d": 1.05, "Pd 4d": 0.37, "Au 5d": 0.18}}, "structure": {"cell": {"a": 4.009, "c": 3.998}, "sites": [["Ti", "2e", 0, 0.5, 0.5], ["Pd", "1a", 0, 0, 0], ["Au", "1c", 0.5, 0.5, 0]], "relaxed_in": "r²SCAN", "starting_structure": "a calculated one from the Alexandria database"}, "ground_state": {"method": "r²SCAN", "program": "our DFT code", "energy_above_hull_meV_per_atom": 45, "magnetic_order": "antiferromagnetic"}, "notes_on_the_results": {"notes": ["Within 1.5 eV of the Fermi level the density of states, per eV and atom and averaged over about 0.1 eV, is highest (1.46) at +0.80 eV. Within 1.5 eV of the Fermi level it is lowest (0.67) at the lower end of that range."]}, "run_times": {"this_property": ["Our DFT code, r²SCAN single point with density of states (8 atoms, 405 k-points, 2,304-point k-mesh for the density of states, spin-polarised): 14 s on 16 vCPUs (AMD EPYC)."]}}